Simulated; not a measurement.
{"formula": "Mg(IO3)2", "space_group": "P2_1", "property": "phonon spectrum", "method": {"name": "harmonic phonons by finite displacements in r²SCAN", "program": "The DFT code for the forces and phonopy 4.13 for the dynamical matrices, with our own scripts for the force constants, their interpolation and the sums", "known_error": "In our tests of r²SCAN on insulators without moments, the highest optical frequency at Γ, without any longitudinal shift, was typically 1.3% from the measured one (91 crystals) and the entropy at 298 K 1.2% (62), with nine in ten within about 6 and 4%, but one soft polar mode was 30% too low. Those tests had phonopy's usual interpolation, and not this one, which hasn't been tested against measurement. It's least sure for the softest sound waves, which it can make too stiff or too soft, and so for the displacements, above all in layers, chains or molecules."}, "notes": ["The force constants are from frozen waves at 8 distinct wavevectors, on a superlattice that is at least 10 Å across. One further wave was calculated apart, and the interpolation doesn't use it.", "The LO–TO splitting is from Born charges and ε∞ found by perturbation theory with r²SCAN.", "The optical frequencies at Γ are without the shift of the longitudinal modes.", "The sums over the modes are given whether or not the crystal survives to each temperature, and leave out anharmonicity and thermal expansion.", "An instability between the calculated wavevectors could be missed, as could a weak one to a uniform strain.", "The Debye temperature is that of a Debye spectrum with the same mean frequency, and can lie far from the usual one, which rests on the sound waves.", "Wavevectors q are in the reciprocal axes of the conventional cell.", "The values leave out spin–orbit coupling.", "The remaining notes are on the crystal's structure and ground state.", "The gap in r²SCAN is typically 20 to 30% too narrow, by our tests."], "caution": "The crystal's structure or ground state is in some doubt; see the notes after the results.", "structure": {"cell": {"a": 5.506, "b": 5.161, "c": 9.457, "beta": 90.33}, "sites": [["Mg", "2a", 0.2325, 0, 0.2455], ["I", "2a", 0.2622, 0.5734, 0.5669], ["I", "2a", 0.2697, 0.0924, 0.8994], ["O", "2a", 0.0127, 0.2331, 0.3731], ["O", "2a", 0.089, 0.2875, 0.7786], ["O", "2a", 0.1567, 0.2143, 0.0662], ["O", "2a", 0.3322, 0.7843, 0.4195], ["O", "2a", 0.4494, 0.7764, 0.1073], ["O", "2a", 0.4712, 0.7216, 0.6925]], "relaxed_in": "r²SCAN", "starting_structure": "a calculated one from the Materials Project"}, "values": {"has_imaginary_modes": false, "highest_frequency_cm-1": 864, "optical_frequencies_at_gamma_cm-1": [60, 79, 87, 97, 105, 115, 119, 132, 142, 151, 154, 159, 169, 179, 180, 195, 223, 225, 234, 247, 250, 264, 275, 282, 308, 310, 315, 330, 337, 339, 356, 364, 367, 398, 402, 430, 433, 447, 459, 729, 744, 745, 753, 759, 760, 774, 800, 802, 816, 820, 853], "highest_longitudinal_frequency_at_gamma_cm-1": 864, "frequencies_at_zone_boundary_cm-1": {"q = (0, 0, 1/2)": [40, 44, 50, 54, 76, 82, 90, 96, 112, 124, 129, 137, 142, 149, 155, 167, 190, 192, 205, 210, 223, 234, 247, 256, 268, 268, 298, 300, 307, 329, 333, 334, 351, 359, 361, 384, 407, 420, 431, 443, 446, 455, 732, 734, 755, 756, 760, 767, 796, 806, 815, 820, 842, 862], "q = (1/2, 0, 1/2)": [50, 64, 76, 89, 91, 92, 96, 103, 107, 112, 131, 134, 137, 144, 150, 157, 174, 185, 202, 213, 224, 244, 246, 248, 273, 278, 292, 297, 308, 318, 334, 342, 353, 361, 375, 378, 410, 415, 433, 435, 445, 449, 734, 738, 754, 755, 767, 779, 804, 806, 816, 831, 834, 836], "q = (0, 1/2, 1/2)": [51, 51, 63, 63, 77, 77, 104, 104, 107, 107, 141, 141, 144, 144, 158, 158, 190, 190, 203, 203, 229, 229, 256, 256, 273, 273, 300, 300, 310, 310, 338, 338, 350, 350, 370, 370, 398, 398, 436, 436, 471, 471, 739, 739, 749, 749, 766, 766, 775, 775, 813, 813, 841, 841], "q = (1/2, 1/2, 1/2)": [57, 57, 75, 75, 82, 82, 105, 105, 119, 119, 136, 136, 148, 148, 162, 162, 172, 172, 208, 208, 238, 238, 249, 249, 279, 279, 297, 297, 309, 309, 328, 328, 355, 355, 376, 376, 411, 411, 433, 433, 443, 443, 748, 748, 752, 752, 770, 770, 784, 784, 813, 813, 837, 837], "q = (0, 1/2, 0)": [58, 58, 65, 65, 85, 85, 96, 96, 105, 105, 136, 136, 143, 143, 168, 168, 187, 187, 203, 203, 224, 224, 256, 256, 276, 276, 300, 300, 308, 308, 337, 337, 353, 353, 372, 372, 397, 397, 437, 437, 473, 473, 739, 739, 745, 745, 759, 759, 784, 784, 816, 816, 839, 839], "q = (1/2, 0, 0)": [61, 68, 73, 77, 80, 88, 95, 104, 116, 125, 126, 127, 138, 141, 155, 157, 184, 194, 196, 204, 226, 245, 249, 249, 273, 283, 291, 295, 308, 311, 338, 344, 345, 359, 371, 384, 408, 411, 433, 437, 445, 445, 744, 746, 757, 757, 762, 774, 803, 806, 814, 825, 834, 838], "q = (1/2, 1/2, 0)": [61, 61, 75, 75, 95, 95, 106, 106, 123, 123, 129, 129, 142, 142, 160, 160, 172, 172, 206, 206, 237, 237, 248, 248, 282, 282, 297, 297, 303, 303, 341, 341, 356, 356, 372, 372, 410, 410, 430, 430, 445, 445, 745, 745, 751, 751, 771, 771, 788, 788, 816, 816, 833, 833]}, "dispersion_cm-1": {"(ζ, 0, 0)": {"ζ = 0": [0, 0, 0, 60, 79, 87, 97, 105, 115, 119, 133, 142, 151, 155, 160, 169, 179, 180, 195, 223, 225, 236, 247, 250, 264, 276, 282, 308, 314, 330, 330, 339, 356, 364, 364, 380, 399, 402, 430, 447, 449, 459, 729, 744, 753, 758, 760, 774, 800, 801, 816, 820, 832, 857], "ζ = 1/4*": [36, 41, 64, 68, 82, 93, 95, 104, 114, 119, 132, 139, 139, 145, 155, 168, 183, 188, 197, 212, 221, 237, 250, 255, 267, 276, 292, 298, 307, 323, 335, 341, 355, 359, 366, 382, 403, 408, 431, 440, 448, 453, 740, 747, 754, 755, 762, 772, 799, 807, 815, 821, 830, 851], "ζ = 1/2": [61, 68, 73, 77, 80, 88, 95, 104, 116, 125, 126, 127, 138, 141, 155, 157, 184, 194, 196, 204, 226, 245, 249, 249, 273, 283, 291, 295, 308, 311, 338, 344, 345, 359, 371, 384, 408, 411, 433, 437, 445, 445, 744, 746, 757, 757, 762, 774, 803, 806, 814, 825, 834, 838]}, "(0, ζ, 0)": {"ζ = 0": [0, 0, 0, 60, 79, 87, 97, 106, 115, 120, 132, 142, 151, 154, 159, 169, 179, 182, 195, 223, 225, 234, 247, 253, 265, 275, 283, 308, 310, 315, 337, 339, 344, 356, 367, 371, 398, 408, 433, 447, 459, 487, 729, 744, 745, 755, 759, 760, 774, 802, 816, 819, 834, 853], "ζ = 1/4*": [30, 38, 49, 62, 84, 86, 96, 107, 107, 112, 137, 138, 146, 147, 163, 173, 185, 187, 194, 207, 223, 238, 248, 255, 269, 277, 292, 306, 308, 314, 335, 341, 344, 355, 368, 373, 398, 402, 433, 443, 463, 483, 733, 742, 744, 753, 758, 759, 776, 795, 816, 817, 835, 847], "ζ = 1/2": [58, 58, 65, 65, 85, 85, 96, 96, 105, 105, 136, 136, 143, 143, 168, 168, 187, 187, 203, 203, 224, 224, 256, 256, 276, 276, 300, 300, 308, 308, 337, 337, 353, 353, 372, 372, 397, 397, 437, 437, 473, 473, 739, 739, 745, 745, 759, 759, 784, 784, 816, 816, 839, 839]}, "(0, 0, ζ)": {"ζ = 0": [0, 0, 0, 60, 80, 87, 97, 105, 115, 119, 132, 142, 151, 155, 162, 169, 179, 180, 195, 224, 225, 235, 247, 250, 264, 275, 282, 308, 310, 329, 330, 337, 356, 359, 364, 375, 402, 424, 430, 440, 447, 459, 729, 744, 746, 753, 760, 774, 800, 800, 816, 820, 842, 863], "ζ = 1/4*": [25, 25, 41, 57, 71, 84, 98, 108, 110, 121, 132, 138, 146, 151, 159, 167, 183, 189, 200, 217, 224, 235, 247, 254, 264, 274, 287, 306, 309, 329, 331, 336, 353, 358, 362, 380, 404, 422, 431, 441, 447, 457, 730, 738, 751, 755, 759, 772, 797, 804, 815, 820, 842, 863], "ζ = 1/2": [40, 44, 50, 54, 76, 82, 90, 96, 112, 124, 129, 137, 142, 149, 155, 167, 190, 192, 205, 210, 223, 234, 247, 256, 268, 268, 298, 300, 307, 329, 333, 334, 351, 359, 361, 384, 407, 420, 431, 443, 446, 455, 732, 734, 755, 756, 760, 767, 796, 806, 815, 820, 842, 862]}}, "density_of_states": {"bin_width_cm-1": 50, "percent_of_modes": [1, 11, 13, 9, 8, 8, 9, 7, 8, 2, 0, 0, 0, 0, 4, 9, 8, 0]}, "mean_frequency_cm-1": 359, "mean_frequency_by_element_cm-1": {"Mg": 305, "I": 200, "O": 420}, "debye_temperature_of_the_mean_frequency_K": 688, "widest_gap_cm-1": 242, "branch_groups": [{"branches": 36, "range_cm-1": [0, 386], "kinetic_energy_percent": {"O": 58, "I": 29, "Mg": 13}}, {"branches": 6, "range_cm-1": [397, 487], "kinetic_energy_percent": {"O": 75, "Mg": 20}}, {"branches": 12, "range_cm-1": [729, 864], "kinetic_energy_percent": {"O": 90}}], "zero_point_energy_meV_per_atom": 66.7, "vibrational_free_energy_meV_per_atom": {"50 K": 66, "100 K": 64, "200 K": 53, "298 K": 34, "600 K": -60, "1000 K": -240}, "vibrational_entropy_J_per_K_mol_atoms": {"50 K": 2.1, "100 K": 6.5, "200 K": 15.1, "298 K": 22.0, "600 K": 36.8, "1000 K": 48.9}, "isochoric_heat_capacity_J_per_K_mol_atoms": {"50 K": 4.0, "100 K": 9.2, "200 K": 15.6, "298 K": 19.0, "600 K": 22.9, "1000 K": 24.2}, "isochoric_specific_heat_at_298_K_J_per_g_K": 0.456, "mean_on_site_force_constant_N_per_m": {"Mg": 147, "I": 634, "O": 229}, "rms_displacement_along_one_axis_at_298_K_Å": {"Mg": 0.096, "I": 0.087, "O": 0.117}, "rms_displacement_along_one_axis_at_0_K_Å": {"Mg": 0.053, "I": 0.035, "O": 0.064}, "rms_displacement_by_axis_at_298_K_Å": {"Mg": {"a": 0.087, "b": 0.113, "c": 0.086}, "I": {"a": 0.086, "b": 0.091, "c": 0.085}, "O": {"a": 0.109, "b": 0.129, "c": 0.112}}}, "measured": ["Measured on Mg(IO3)2 (phase not stated): heat capacity 51.18 cal/(mol K) (298 to 817 K, anhydrous; constant over 298-817 K, calorimetry)."], "ground_state": {"method": "r²SCAN", "program": "dft", "energy_above_hull_meV_per_atom": 0, "magnetic_order": "none"}, "notes_on_the_results": {"notes": ["For the interpolation, each force constant, apart from the dipoles' part, which is summed by Ewald's method, is shared among its pair's periodic images, with weights that fall as the seventh power of their distance, and the shares are then adjusted to meet Born and Huang's conditions of rotational invariance and zero stress. That leaves the modes at the superlattice's own wavevectors as they were calculated.", "Calculated apart, the lowest mode is 18 cm⁻¹ at q = (1/8, 0, 0), where the interpolation gives 18.", "The zone's boundary is listed only where a wave doubles the cell. The softest mode there has 71% of its kinetic energy on I and 26% on O. O moves furthest.", "The dispersion's lines are in the reciprocal axes of the conventional cell, and run from Γ up to the wave that doubles the primitive cell. A point with * is interpolated, which is least sure for the lowest branches, and can make a real mode imaginary, or an imaginary one real. At ζ = 0 the longitudinal modes have their shift for that direction.", "The remaining notes are on the crystal's structure and ground state.", "Only estimates put some other structures of this formula higher, so one may still be lower. They rest on stored DFT results in the DFT code's r²SCAN+rVV10, shifted by a fit to the scale of the DFT code's r²SCAN. Only the shift depends on structures that a learned potential relaxed."]}, "run_times": {"this_property": ["r²SCAN single point (18 atoms, 64 k-points): 28 s on 4 vCPUs (AMD EPYC).", "r²SCAN single point, 271 runs: from 7 s (18 atoms, 64 k-points) to 2.8 min (144 atoms, 15 k-points) on 16 vCPUs, summing to 2.2 h.", "r²SCAN DFPT permittivity and Born charges with their ground state (18 atoms, 36 k-points, further k-points of its own for the field's response): 17 s on 16 vCPUs (AMD EPYC).", "phonopy, phonon spectrum and thermal properties from given force constants (18 atoms): 5 s on 4 vCPUs (AMD EPYC).", "phonopy, phonon spectrum and thermal properties from given force constants (18 atoms): 39 s on 1 vCPU (Intel Xeon).", "phonopy, phonon density of states from given force constants (18 atoms): 11 s on 1 vCPU (Intel Xeon).", "phonopy, phonon dispersion from given force constants (18 atoms): 1 s on 1 vCPU (Intel Xeon).", "Together these used 35 vCPU-hours."]}}